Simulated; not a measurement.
{"formula": "Pb3(B3O7)(NO3)", "space_group": "Pnma", "property": "relaxed structure and ground state", "method": {"name": "r²SCAN", "program": "dft", "spin_orbit_shift_from": {"band gap": "r²SCAN+SOC", "formation energy": "r²SCAN+SOC"}, "in_general": "The crystal is relaxed with density functional theory in a plane-wave PAW code, using r²SCAN, a meta-GGA functional, with spin. DFT starts from a learned potential's guess (PET-MAD or PET-OMat) where that lies near the starting structure, and from the starting structure too where the guess goes far. A few collinear magnetic orders are tried wherever a moment survives, and the relaxation keeps the starting symmetry unless such an order lowers it. All this is at 0 K, for perfectly ordered crystals, without zero-point energy, spin–orbit coupling, a Hubbard U or long-range dispersion forces."}, "caution": "Some of these results are doubtful; see the notes after them.", "structure": {"cell": {"a": 10.392, "b": 7.987, "c": 11.162}, "sites": [["Pb", "4c", 0.2248, 0.25, 0.0387], ["Pb", "8d", 0.0802, 0.5206, 0.768], ["B", "4c", 0.1581, 0.25, 0.3046], ["B", "8d", 0.1243, 0.0982, 0.4969], ["N", "4c", 0.3863, 0.25, 0.5866], ["O", "4c", 0.0512, 0.25, 0.218], ["O", "4c", 0.1055, 0.25, 0.5559], ["O", "4c", 0.2801, 0.25, 0.2377], ["O", "4c", 0.3712, 0.25, 0.6977], ["O", "8d", 0.1038, 0.6137, 0.0308], ["O", "8d", 0.1216, 0.5448, 0.5628], ["O", "8d", 0.1519, 0.0958, 0.3772]], "relaxed_in": "r²SCAN", "starting_structure": "a measured one from the Crystallography Open Database", "before_relaxation": {"space_group": "Pnma", "cell": {"a": 10.348, "b": 7.891, "c": 11.212}, "sites": [["Pb", "4c", 0.2237, 0.25, 0.0362], ["Pb", "8d", 0.0867, 0.5191, 0.7647], ["B", "4c", 0.1539, 0.25, 0.3043], ["B", "8d", 0.1232, 0.0974, 0.4963], ["N", "4c", 0.3838, 0.25, 0.5942], ["O", "4c", 0.0437, 0.25, 0.2223], ["O", "4c", 0.1002, 0.25, 0.5538], ["O", "4c", 0.2734, 0.25, 0.2332], ["O", "4c", 0.3616, 0.25, 0.7012], ["O", "8d", 0.1024, 0.6151, 0.0377], ["O", "8d", 0.1209, 0.5484, 0.561], ["O", "8d", 0.1527, 0.0952, 0.3767]]}}, "values": {"volume_Å3_per_atom": 13.62, "density_g_per_cm3": 5.94, "formation_energy_eV_per_atom": -1.736, "cohesive_energy_eV_per_atom": 5.28, "band_gap_eV": 3.52, "least_direct_gap_eV": 3.56, "formation_energy_with_spin_orbit_eV_per_atom": -1.684, "band_gap_with_spin_orbit_eV": 3.4, "magnetic_order": "none"}, "measured": ["Measured at an unlisted temperature: a = 10.348 Å, b = 7.891 Å and c = 11.212 Å (Song et al., Inorganic Chemistry, 2013; COD 4335616). The relaxed volume is 1.2% larger. In the measured cell, the relaxed fractional coordinates put every atom within 0.11 Å of its measured place."], "notes_on_the_results": {"notes": ["Relaxed Pb₃(B₃O₇)(NO₃): space group Pnma, 68 atoms in the primitive cell, 13.62 Å³ per atom, 5.94 g/cm³", "Neighbours: Pb1 has 4 O (1 at 2.29, 2 at 2.30 and 1 at 2.69 Å) [PbO₄, all to one side, with angles of 57, 73, 91 and 112°; 2 more O at 3.17 Å]. Pb2 has 8 O (3 at 2.29 to 2.36 and 5 at 2.97 to 3.14 Å) [distorted PbO₃ trigonal pyramid; 1 more O at 3.22 Å]. B1 has 4 O (2 at 1.47 and 2 at 1.48 Å). B2 has 3 O (1 at 1.36, 1 at 1.37 and 1 at 1.39 Å). N has 3 O (1 at 1.25 and 2 at 1.26 Å). O1 has 1 B at 1.47 Å and 3 Pb (2 at 2.29 and 1 at 2.69 Å). O2 has 2 B at 1.39 Å (121° apart). O3 has 1 B at 1.47 Å and 3 Pb (1 at 2.29 and 2 at 2.36 Å). O4 and O5 have 1 N at 1.25 to 1.26 Å. O6 has 1 B at 1.36 Å and 2 Pb at 2.30 and 2.34 Å. O7 has 2 B at 1.37 and 1.48 Å (122° apart) and 1 Pb at 2.97 Å. The shortest Pb–B distance is 3.05 Å, Pb–N 3.37 Å and Pb–Pb 3.67 Å.", "Formation energy: −1.736 eV per atom, from fcc Pb (space group Fm-3m), α-rhombohedral B (space group R-3m), N₂ molecules and O₂ molecules.", "Magnetism: no moments survive from a start with parallel spins.", "Band gap (r²SCAN): 3.52 eV, indirect, from Γ to the zone-boundary point k = (0.5, 0, 0.5). The least direct gap is 3.56 eV, at Γ. Here k is in the reciprocal axes of the conventional cell.", "Band gap in r²SCAN, with spin–orbit coupling: 3.40 eV, against 3.52 eV without it. The edges weren't searched for, so the gap with it may be narrower. With it the gap is direct, or nearly so.", "In r²SCAN the coupling raises the formation energy by 0.052 eV per atom, to −1.684."], "on_the_method": {"caveats": ["The edges weren't searched for, so the gap with spin–orbit coupling may be narrower. With it the gap is direct, or nearly so."]}}, "run_times": {"this_calculation": ["The learned potential PET-MAD, first guess at the structure, which DFT may not use (68 atoms): 22 s on 4 vCPUs (Intel Xeon).", "r²SCAN single point (68 atoms, 12 k-points, spin-polarised): 53 s on 16 vCPUs (Intel Xeon).", "r²SCAN single point (68 atoms, 8 k-points): 26 s on 4 vCPUs (AMD EPYC).", "r²SCAN relaxation, 2 runs (68 atoms): 22 s (54 k-points, 2 steps) and 40 s (12 k-points, 9 steps) on 16 vCPUs (AMD EPYC).", "r²SCAN single point with band energies, 2 runs (68 atoms, 12 k-points): 22 s (bands at 18 k-points) and 26 s (bands at 48 k-points) on 16 vCPUs (AMD EPYC).", "r²SCAN+SOC single point with band energies (68 atoms, 8 k-points, bands at 13 k-points): 46 s on 16 vCPUs (AMD EPYC).", "Together these used 59 vCPU-minutes."]}}